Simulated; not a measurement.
{"formula": "C7H7Cl5Ru", "space_group": "P-1", "property": "band gap", "method": {"name": "HSE06, without phonons or spin–orbit coupling, but for the values that name the coupling", "program": "dft", "known_error": ""}, "notes": ["If this gap lies between the filled and the empty d levels of Ru, excitations within that shell can absorb light far below it.", "Coordinates of k are in the reciprocal axes of the conventional cell."], "values": {"band_gap_eV": 3.57, "gap_type": "direct", "valence_top_at": "Γ", "conduction_bottom_at": "Γ", "least_direct_gap_eV": 3.57, "band_gap_with_spin_orbit_eV": 3.56}, "structure": {"cell": {"a": 7.935, "b": 8.098, "c": 9.611, "alpha": 68.92, "beta": 69.46, "gamma": 86.28}, "sites": [["Ru", "2i", 0.1103, 0.4467, 0.3168], ["C", "2i", 0.199, 0.3621, 0.1154], ["C", "2i", 0.219, 0.2235, 0.2479], ["C", "2i", 0.2762, 0.5359, 0.0678], ["C", "2i", 0.2776, 0.0811, 0.775], ["C", "2i", 0.3176, 0.2601, 0.3333], ["C", "2i", 0.3717, 0.5695, 0.1559], ["C", "2i", 0.3964, 0.4313, 0.2875], ["H", "2i", 0.1134, 0.3401, 0.0564], ["H", "2i", 0.1505, 0.0939, 0.2905], ["H", "2i", 0.1872, 0.1856, 0.7498], ["H", "2i", 0.2511, 0.6431, 0.9723], ["H", "2i", 0.3209, 0.1574, 0.4416], ["H", "2i", 0.4162, 0.7047, 0.129], ["H", "2i", 0.4611, 0.4596, 0.3593], ["Cl", "2i", 0.0562, 0.707, 0.398], ["Cl", "2i", 0.1784, 0.5123, 0.7129], ["Cl", "2i", 0.226, 0.9017, 0.7286], ["Cl", "2i", 0.2456, 0.0099, 0.9811], ["Cl", "2i", 0.4985, 0.8293, 0.3435]], "relaxed_in": "r²SCAN+rVV10", "starting_structure": "a measured one from the Crystallography Open Database"}, "ground_state": {"method": "r²SCAN+rVV10", "program": "dft", "energy_above_hull_meV_per_atom": 158, "band_gap_eV": 2.35, "magnetic_order": "none"}, "notes_on_the_results": {"notes": ["The valence bands are as high at the zone-boundary point k = (0, 0.5, 0), to within 0.01 eV.", "The gap with spin–orbit coupling is HSE06's, less the 0.01 eV that the coupling takes from the gap in r²SCAN on this structure."]}, "run_times": {"this_property": ["HSE06 single point with band energies (40 atoms, 3×3×3 k-mesh, bands at 7 k-points): 29 s on 32 vCPUs (AMD EPYC).", "r²SCAN single point, 2 runs (40 atoms): 7 s (3×3×3 k-mesh) and 15 s (80 k-points) on 16 vCPUs (AMD EPYC).", "r²SCAN single point with band energies, 2 runs (40 atoms, 3×3×3 k-mesh): 11 s (bands at 14 k-points) and 28 s (bands at 84 k-points) on 16 vCPUs.", "r²SCAN+SOC single point with band energies (40 atoms, 3×3×3 k-mesh, with a search for the band edges over many further k-points): 34 s on 16 vCPUs (Intel Xeon).", "Together these used 41 vCPU-minutes.", "Of these, the runs added for a study of the band edges with spin–orbit coupling (methods run: r²SCAN, r²SCAN+SOC) used 25 vCPU-minutes.", "A calculation may also rest on runs that weren't added for it."]}}